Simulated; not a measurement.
{"formula": "BaAgAu4", "space_group": "F-43m", "property": "relaxed structure and formation energy", "method": {"name": "r²SCAN", "program": "dft", "known_error": "On alloys and other crystals with few anions or none in our tests, it missed measured formation enthalpies by 0.05 eV per atom and volumes by 1.5% on average. Its competing phases and elements may have used any of our builds. Put on one zero, their energies agreed within 0.13 meV per atom in nine of ten, but about one magnetic run in fifty ended in another state."}, "notes": ["A learned potential took the relaxation's first steps, and DFT finished it. No distortion of lower symmetry was looked for, except any that an order of spins or orbitals brings, so the crystal may be unstable against one.", "The values with spin–orbit coupling rest on a further run, with no atom moved. All the others leave it out.", "The hull is built from a list of measured and predicted phases of these elements, in the same method. Most of those were relaxed by a learned potential and then loosely by DFT, which in a few left the potential's cell as it was.", "In our tests the cohesive energies of 22 transition metals missed by 0.4 eV per atom on average, and a compound carries its elements' errors in proportion.", "The states at the Fermi level are averaged over about 0.1 eV.", "The formation energy is relative to bcc Ba, fcc Ag and fcc Au.", "Our list of phases has no other structure of this formula, so none was compared."], "values": {"formation_energy_eV_per_atom": -0.382, "energy_above_hull_meV_per_atom": 82, "cohesive_energy_eV_per_atom": 3.48, "band_gap_eV": 0.0, "states_at_fermi_level_per_eV_per_atom": 0.47, "unenhanced_sommerfeld_coefficient_mJ_per_K2_per_mol_of_atoms": 1.1, "density_g_per_cm3": 13.22, "volume_Å3_per_atom": 21.62, "magnetic_order": "none", "formation_energy_with_spin_orbit_eV_per_atom": -0.387, "band_gap_with_spin_orbit_eV": 0.0, "states_at_fermi_level_with_spin_orbit_per_eV_per_atom": 0.49, "dimensions_of_bonding": 3, "is_polar": false, "nearest_neighbours_Å": {"Au–Au": 2.82, "Ag–Au": 3.33, "Ba–Au": 3.33}, "neighbours": {"Ba": "12 Au at 3.33 Å and 4 Ag at 3.48 Å", "Ag": "12 Au at 3.33 Å and 4 Ba at 3.48 Å", "Au": "6 Au (3 at 2.82 and 3 at 2.87 Å), 3 Ag at 3.33 Å and 3 Ba at 3.33 Å [icosahedron]"}, "lowest_mixture_of_other_formulas": [{"formula": "BaAu5", "space_group": "P6/mmm", "share_of_atoms": 0.556, "formation_energy_eV_per_atom": -0.486, "structure_is_from": "the Materials Project"}, {"formula": "Ag3Au", "space_group": "Pm-3m", "share_of_atoms": 0.222, "formation_energy_eV_per_atom": -0.059, "structure_is_from": "the Materials Project"}, {"formula": "BaAu2", "space_group": "P6/mmm", "share_of_atoms": 0.222, "formation_energy_eV_per_atom": -0.816, "structure_is_from": "the Materials Project"}], "energy_above_that_mixture_meV_per_atom": 82}, "structure": {"cell": {"a": 8.036}, "sites": [["Ba", "4a", 0, 0, 0], ["Ag", "4c", 0.25, 0.25, 0.25], ["Au", "16e", 0.6239, 0.6239, 0.6239]], "relaxed_in": "r²SCAN", "before_relaxation": {"source": "a calculated one from the Alexandria database", "space_group": "F-43m", "cell": {"a": 8.122}, "sites": [["Ba", "4a", 0, 0, 0], ["Ag", "4c", 0.25, 0.25, 0.25], ["Au", "16e", 0.6241, 0.6241, 0.6241]]}}, "notes_on_the_results": {"notes": ["No lower state came from starting with parallel spins."]}, "run_times": {"relaxation_and_ground_state": ["The learned potential PET-MAD, first guess at the structure, which DFT may not use (6 atoms): 15 s on 4 vCPUs (AMD EPYC).", "r²SCAN single point, 5 runs (6 atoms): from 5 s (6×6×6 k-mesh, light settings) to 13 s (9×9×9 k-mesh) on 4 vCPUs (AMD EPYC), summing to 44 s.", "r²SCAN relaxation (6 atoms, 7×7×7 k-mesh, 4 steps): 10 s on 4 vCPUs (Intel Xeon).", "r²SCAN single point with band energies (6 atoms, 7×7×7 k-mesh, bands at 72 k-points): 17 s on 4 vCPUs (Intel Xeon).", "r²SCAN single point with density of states (6 atoms, 5×5×5 k-mesh, 10×10×10 k-mesh for the density of states): 12 s on 4 vCPUs (AMD EPYC).", "r²SCAN+SOC single point with density of states (6 atoms, 5×5×5 k-mesh, 10×10×10 k-mesh for the density of states): 12 s on 16 vCPUs (AMD EPYC).", "Together these used 9.7 vCPU-minutes."]}}